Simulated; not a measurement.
{"formula": "Cr2FeN", "space_group": "Cmcm", "property": "relaxed structure and formation energy", "method": {"name": "r²SCAN", "program": "dft", "known_error": "On magnetic metals in our tests, it missed measured formation enthalpies by 0.08 eV per atom and volumes by 2% on average. Its competing phases and elements may have used any of our builds. Put on one zero, their energies agreed within 0.13 meV per atom in nine of ten, but about one magnetic run in fifty ended in another state."}, "notes": ["A learned potential took the relaxation's first steps, and DFT finished it. No distortion of lower symmetry was looked for, except any that an order of spins or orbitals brings, so the crystal may be unstable against one.", "The hull is built from a list of measured and predicted phases of these elements, in the same method. Most of those were relaxed by a learned potential and then loosely by DFT, which in a few left the potential's cell as it was.", "In our tests the cohesive energies of 22 transition metals missed by 0.4 eV per atom on average, and a compound carries its elements' errors in proportion.", "The states at the Fermi level are averaged over about 0.1 eV.", "Our list of phases has no other structure of this formula, so none was compared.", "r²SCAN can give a metal moments that are too large, or that the real one lacks, and can choose the wrong order.", "r²SCAN puts the magnetic metals Cr, Fe and Co too low in energy beside many of their compounds, so this crystal's energy above the hull may be too high."], "values": {"formation_energy_eV_per_atom": -0.154, "energy_above_hull_meV_per_atom": 277, "cohesive_energy_eV_per_atom": 4.26, "band_gap_eV": 0.0, "states_at_fermi_level_per_eV_per_atom": 0.42, "unenhanced_sommerfeld_coefficient_mJ_per_K2_per_mol_of_atoms": 0.99, "density_g_per_cm3": 6.68, "volume_Å3_per_atom": 10.8, "magnetic_order": "antiferromagnetic", "kind_of_order_is_decided_in_this_method": true, "net_moment_μB_per_formula_unit": 0.0, "dimensions_of_bonding": 3, "is_polar": false, "nearest_neighbours_Å": {"Cr–N": 1.97, "Cr–Fe": 2.59}, "neighbours": {"Cr": "3 N (2 at 1.97 and 1 at 2.03 Å), 3 Fe (2 at 2.59 and 1 at 2.75 Å) and 9 Cr at 2.70 to 2.91 Å", "Fe": "6 Cr (4 at 2.59 and 2 at 2.75 Å) and 6 Fe (2 at 2.70 and 4 at 2.75 Å) [anticuboctahedron]", "N": "6 Cr (4 at 1.97 and 2 at 2.03 Å) [NCr₆ octahedron, angles 86 to 94°]"}, "lowest_mixture_of_other_formulas": [{"formula": "CrN", "space_group": "Fm-3m", "share_of_atoms": 0.5, "formation_energy_eV_per_atom": -0.862, "structure_is_from": "the Materials Project"}, {"formula": "Cr", "share_of_atoms": 0.25}, {"formula": "Fe", "share_of_atoms": 0.25}], "energy_above_that_mixture_meV_per_atom": 277}, "structure": {"cell": {"a": 2.702, "b": 4.791, "c": 13.349}, "sites": [["Cr", "8f", 0, 0.3392, 0.0912], ["Fe", "4c", 0, 0.9732, 0.25], ["N", "4a", 0, 0, 0]], "relaxed_in": "r²SCAN", "before_relaxation": {"source": "a calculated one from the Open Quantum Materials Database", "space_group": "P6_3/mmc", "cell": {"a": 2.633, "c": 12.796}, "sites": [["Cr", "4f", "1/3", "2/3", 0.0973], ["Fe", "2b", 0, 0, 0.25], ["N", "2a", 0, 0, 0]]}}, "notes_on_the_results": {"notes": ["The crystal's relaxation began in space group P6_3/mmc with 8 atoms in the primitive cell, and didn't keep that symmetry.", "Through its 3 N, Cr shares edges with 3 Cr, and corners with 9 Cr (Cr–N–Cr 86 to 180°). That count leaves out Fe.", "The formation energy is relative to antiferromagnetic bcc Cr, ferromagnetic bcc Fe and N₂ molecules."]}, "run_times": {"relaxation_and_ground_state": ["The learned potential PET-OMat, first guess at the structure, which DFT may not use (8 atoms): 9 s on 4 vCPUs (AMD EPYC).", "r²SCAN single point (8 atoms, 162 k-points, spin-polarised): 29 s on 4 vCPUs (Intel Xeon).", "r²SCAN relaxation, 2 runs (spin-polarised): 9 s (8 atoms, 588 k-points, 9 steps) and 28 s (16 atoms, 224 k-points, 7 steps) on 16 vCPUs (AMD EPYC).", "r²SCAN single point, 20 runs (8 atoms): from 9 s (588 k-points, light settings) to 2.4 min (588 k-points, spin-polarised, light settings) on 4 vCPUs (Intel Xeon), summing to 9.2 min.", "r²SCAN single point, 7 runs (16 atoms, spin-polarised): from 7 s to 21 s (both of those: 294 k-points, light settings) on 16 vCPUs, summing to 89 s.", "r²SCAN single point with band energies (16 atoms, 528 k-points, bands at 246 k-points, spin-polarised): 25 s on 16 vCPUs (AMD EPYC).", "Together these used 80 vCPU-minutes."]}}